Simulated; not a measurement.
{"material": "Cd(0001) on IrSi(011) (MnP structure)", "family": "metal films on silicides and a germanide", "design": {"metal": "Cd(0001)", "substrate": "IrSi(011)"}, "interface": "Cd(0001) on IrSi(011) (MnP structure)", "metal_structure": "hcp", "model": "A clean film on a clean face, at 0 K. It is strained to a common cell with at least six of its atoms to a layer, and never to a smaller one or a multiple of that, even where the two lattices match, so it usually meets the face at many different sites. The work of adhesion is the work to part them, or twice the metal's surface energy if that is less. The contact angle follows from it by the Young–Dupré equation.", "method": "r²SCAN+rVV10 with PAW at 450 eV, in the DFT code. The learned potential PET-MAD searched for the face's reconstruction and the film's placing, and DFT relaxed the lowest that it found, with the ceramic's lower half held and the film's outer layers rigid. There is no dipole correction. Each material's crystal and surface energy, and an insulator's band edges, were calculated once beforehand, and aren't among this design's timed runs.", "check_against_measurements": {"summary": "No measurement of wetting was found for these crystals, so the values are unchecked. On insulating oxides and halides, the same method's changes were 0.73 J/m² off, against 0.84 for predicting none.", "properties": {}}, "work_of_adhesion_J_per_m2": 0.92, "work_to_part_J_per_m2": 1.61, "work_to_part_before_sides_relax_J_per_m2": 2.05, "work_to_part_by_PET_MAD_J_per_m2": 1.28, "given_back_as_sides_relax_J_per_m2": {"film": 0.34, "ceramic": 0.1}, "contact_angle_degrees": 0, "metal_surface_energy_J_per_m2": 0.46, "ceramic_surface_energy_mean_of_both_faces_J_per_m2": 2.0, "first_layer_above_highest_ceramic_atom_angstrom": 2.03, "first_layer_to_nearest_ceramic_atom": {"Cd–Si": {"least_angstrom": 2.66, "mean_angstrom": 2.88, "film_atoms": 15, "film_atoms_near_the_least": 11, "near_means_within_angstrom": 0.35}, "Cd–Ir": {"least_angstrom": 2.74, "mean_angstrom": 3.17, "film_atoms": 15, "film_atoms_near_the_least": 8, "near_means_within_angstrom": 0.35}}, "in_the_top_angstrom_of_a_cell_of_the_bare_face": "2 Si and 4 Ir", "area_angstrom2": 117.1, "film_principal_strains": [0.0207, 0.0021], "angle_as_laid_between_film_shortest_in_plane_bond_and_face_shortest_repeat_degrees": 9.0, "k_mesh": [3, 2, 1], "crystals": ["IrSi is indexed in Pnma, with a = 5.536 Å, b = 3.232 Å, c = 6.268 Å, as DFT relaxed it. It started from the Crystallography Open Database's entry 1527672, which PET-MAD relaxed first."], "structure_relaxed_by_PET_MAD": {"cell_angstrom": [[5.536, 7.052, 0.0], [-11.072, 7.052, 0.0], [0.0, 0.0, 28.744]], "elements": ["Si", "Si", "Si", "Si", "Si", "Si", "Ir", "Ir", "Ir", "Ir", "Ir", "Ir", "Ir", "Ir", "Ir", "Ir", "Ir", "Ir", "Si", "Si", "Si", "Si", "Si", "Si", "Si", "Si", "Si", "Si", "Si", "Si", "Ir", "Ir", "Ir", "Ir", "Ir", "Ir", "Ir", "Ir", "Ir", "Ir", "Ir", "Ir", "Si", "Si", "Si", "Si", "Si", "Si", "Si", "Si", "Si", "Si", "Si", "Si", "Ir", "Ir", "Ir", "Ir", "Ir", "Ir", "Ir", "Ir", "Ir", "Ir", "Ir", "Ir", "Si", "Si", "Si", "Si", "Si", "Si", "Cd", "Cd", "Cd", "Cd", "Cd", "Cd", "Cd", "Cd", "Cd", "Cd", "Cd", "Cd", "Cd", "Cd", "Cd", "Cd", "Cd", "Cd", "Cd", "Cd", "Cd", "Cd", "Cd", "Cd", "Cd", "Cd", "Cd", "Cd", "Cd", "Cd", "Cd", "Cd", "Cd", "Cd", "Cd", "Cd", "Cd", "Cd", "Cd", "Cd", "Cd", "Cd", "Cd", "Cd", "Cd", "Cd", "Cd", "Cd", "Cd", "Cd", "Cd", "Cd", "Cd", "Cd", "Cd", "Cd", "Cd", "Cd", "Cd", "Cd"], "positions_angstrom": [[-6.53, 5.687, 5.501], [-6.53, 12.739, 5.501], [-0.994, 5.687, 5.501], [-1.772, 9.214, 5.5], [-7.308, 9.214, 5.5], [-1.772, 2.162, 5.5], [-5.492, 7.713, 6.12], [0.044, 0.661, 6.12], [0.044, 7.713, 6.12], [-2.808, 11.24, 6.122], [2.728, 4.188, 6.122], [-2.808, 4.188, 6.122], [-5.612, 3.663, 6.328], [-5.612, 10.715, 6.328], [-0.076, 3.663, 6.328], [-2.688, 7.189, 6.325], [-8.224, 7.189, 6.325], [2.848, 7.189, 6.325], [-4.483, 12.761, 6.996], [1.053, 5.709, 6.996], [-4.483, 5.709, 6.996], [-3.817, 9.235, 6.997], [-9.353, 9.235, 6.997], [1.719, 9.235, 6.997], [-1.02, 7.21, 8.15], [-6.556, 7.21, 8.15], [4.516, 7.21, 8.15], [-1.746, 10.736, 8.152], [-7.282, 10.736, 8.152], [-1.746, 3.684, 8.152], [-5.526, 9.244, 8.902], [0.01, 2.192, 8.902], [0.01, 9.244, 8.902], [-8.314, 5.718, 8.902], [2.758, 5.718, 8.902], [-2.778, 5.718, 8.902], [-5.535, 5.232, 9.12], [-5.544, 12.281, 9.123], [0.004, 5.241, 9.126], [-2.765, 8.754, 9.131], [-8.299, 8.759, 9.109], [2.77, 8.743, 9.153], [-4.519, 7.24, 9.942], [-10.052, 7.26, 9.892], [1.046, 7.239, 9.974], [-3.794, 10.776, 9.919], [1.761, 3.721, 9.931], [-3.796, 3.722, 9.934], [-7.262, 5.205, 11.007], [3.773, 5.206, 11.042], [-1.739, 5.191, 11.019], [-1.028, 8.724, 11.033], [-6.564, 8.714, 11.026], [-1.054, 1.654, 11.044], [-5.491, 10.762, 11.718], [0.05, 3.697, 11.7], [-5.487, 3.72, 11.752], [-2.814, 7.239, 11.738], [-8.364, 7.234, 11.688], [2.724, 7.243, 11.904], [-5.567, 6.694, 12.038], [-5.56, 13.725, 11.932], [-0.025, 6.688, 12.028], [-2.732, 10.234, 11.966], [-8.282, 10.198, 12.014], [-2.743, 3.175, 11.999], [-4.519, 8.765, 12.671], [0.955, 1.668, 12.69], [0.924, 8.771, 12.726], [-3.772, 12.281, 12.672], [1.753, 5.184, 12.697], [-3.753, 5.229, 12.721], [-1.826, 7.066, 14.318], [-0.011, 9.325, 15.291], [-3.025, 9.727, 14.926], [-6.073, 10.376, 14.419], [1.913, 11.706, 15.376], [-1.111, 11.826, 14.093], [-4.049, 12.6, 15.33], [-6.99, 13.225, 14.312], [-10.125, 13.445, 15.11], [0.516, 14.347, 14.991], [-2.246, 14.923, 14.289], [-5.23, 15.472, 15.33], [-8.143, 15.858, 14.58], [-3.335, 17.758, 15.011], [-6.458, 18.185, 14.236], [0.598, 7.791, 17.874], [2.436, 10.15, 17.789], [-0.51, 10.877, 17.741], [-3.428, 11.131, 17.831], [4.294, 12.519, 17.13], [1.335, 13.211, 17.87], [-1.628, 13.552, 17.005], [-4.592, 13.979, 17.911], [-7.534, 14.452, 17.24], [-2.264, 8.324, 17.457], [0.198, 15.957, 17.664], [-2.713, 16.296, 17.606], [-5.707, 16.897, 17.86], [-6.434, 11.651, 17.156], [-3.76, 19.149, 17.817], [-0.991, 7.272, 20.458], [0.854, 9.623, 20.458], [-2.098, 10.093, 20.458], [-5.051, 10.563, 20.458], [2.699, 11.974, 20.458], [-0.253, 12.444, 20.458], [-3.206, 12.914, 20.458], [-6.158, 13.384, 20.458], [-9.111, 13.854, 20.458], [1.592, 14.794, 20.458], [-1.36, 15.264, 20.458], [-4.313, 15.734, 20.458], [-7.265, 16.205, 20.458], [-2.468, 18.085, 20.458], [-5.42, 18.555, 20.458], [0.608, 7.899, 23.244], [2.453, 10.25, 23.244], [-0.499, 10.72, 23.244], [-3.452, 11.19, 23.244], [4.299, 12.6, 23.244], [1.346, 13.07, 23.244], [-1.606, 13.541, 23.244], [-4.559, 14.011, 23.244], [-7.511, 14.481, 23.244], [-2.344, 8.369, 23.244], [0.239, 15.891, 23.244], [-2.714, 16.361, 23.244], [-5.666, 16.832, 23.244], [-6.404, 11.66, 23.244], [-3.821, 19.182, 23.244]]}, "structure_relaxed_by_DFT": {"cell_angstrom": [[5.536, 7.052, 0.0], [-11.072, 7.052, 0.0], [0.0, 0.0, 28.744]], "elements": ["Si", "Si", "Si", "Si", "Si", "Si", "Ir", "Ir", "Ir", "Ir", "Ir", "Ir", "Ir", "Ir", "Ir", "Ir", "Ir", "Ir", "Si", "Si", "Si", "Si", "Si", "Si", "Si", "Si", "Si", "Si", "Si", "Si", "Ir", "Ir", "Ir", "Ir", "Ir", "Ir", "Ir", "Ir", "Ir", "Ir", "Ir", "Ir", "Si", "Si", "Si", "Si", "Si", "Si", "Si", "Si", "Si", "Si", "Si", "Si", "Ir", "Ir", "Ir", "Ir", "Ir", "Ir", "Ir", "Ir", "Ir", "Ir", "Ir", "Ir", "Si", "Si", "Si", "Si", "Si", "Si", "Cd", "Cd", "Cd", "Cd", "Cd", "Cd", "Cd", "Cd", "Cd", "Cd", "Cd", "Cd", "Cd", "Cd", "Cd", "Cd", "Cd", "Cd", "Cd", "Cd", "Cd", "Cd", "Cd", "Cd", "Cd", "Cd", "Cd", "Cd", "Cd", "Cd", "Cd", "Cd", "Cd", "Cd", "Cd", "Cd", "Cd", "Cd", "Cd", "Cd", "Cd", "Cd", "Cd", "Cd", "Cd", "Cd", "Cd", "Cd", "Cd", "Cd", "Cd", "Cd", "Cd", "Cd", "Cd", "Cd", "Cd", "Cd", "Cd", "Cd"], "positions_angstrom": [[-6.53, 5.687, 5.501], [-6.53, 12.739, 5.501], [-0.994, 5.687, 5.501], [-1.772, 9.214, 5.5], [-7.308, 9.214, 5.5], [-1.772, 2.162, 5.5], [-5.492, 7.713, 6.12], [0.044, 0.661, 6.12], [0.044, 7.713, 6.12], [-2.808, 11.24, 6.122], [2.728, 4.188, 6.122], [-2.808, 4.188, 6.122], [-5.612, 3.663, 6.328], [-5.612, 10.715, 6.328], [-0.076, 3.663, 6.328], [-2.688, 7.189, 6.325], [-8.224, 7.189, 6.325], [2.848, 7.189, 6.325], [-4.483, 12.761, 6.996], [1.053, 5.709, 6.996], [-4.483, 5.709, 6.996], [-3.817, 9.235, 6.997], [-9.353, 9.235, 6.997], [1.719, 9.235, 6.997], [-1.02, 7.21, 8.15], [-6.556, 7.21, 8.15], [4.516, 7.21, 8.15], [-1.746, 10.736, 8.152], [-7.282, 10.736, 8.152], [-1.746, 3.684, 8.152], [-5.526, 9.244, 8.902], [0.01, 2.192, 8.902], [0.01, 9.244, 8.902], [-8.314, 5.718, 8.902], [2.758, 5.718, 8.902], [-2.778, 5.718, 8.902], [-5.542, 5.235, 9.129], [-5.553, 12.293, 9.118], [-0.003, 5.245, 9.125], [-2.756, 8.759, 9.126], [-8.294, 8.765, 9.106], [2.776, 8.748, 9.161], [-4.51, 7.253, 9.894], [-10.049, 7.264, 9.847], [1.055, 7.242, 9.946], [-3.801, 10.784, 9.871], [1.757, 3.732, 9.888], [-3.8, 3.727, 9.912], [-7.273, 5.181, 11.007], [3.744, 5.198, 11.038], [-1.752, 5.172, 11.017], [-1.01, 8.704, 11.031], [-6.563, 8.698, 11.016], [-1.066, 1.636, 11.042], [-5.491, 10.754, 11.663], [0.054, 3.684, 11.648], [-5.488, 3.707, 11.74], [-2.818, 7.234, 11.697], [-8.376, 7.22, 11.627], [2.717, 7.234, 11.927], [-5.574, 6.686, 11.969], [-5.582, 13.712, 11.88], [-0.041, 6.667, 11.978], [-2.723, 10.216, 11.905], [-8.277, 10.187, 11.97], [-2.737, 3.168, 11.975], [-4.516, 8.759, 12.624], [0.959, 1.661, 12.652], [0.936, 8.757, 12.713], [-3.786, 12.271, 12.638], [1.734, 5.164, 12.688], [-3.765, 5.234, 12.697], [-1.819, 7.033, 14.274], [-0.018, 9.312, 15.218], [-2.975, 9.687, 14.91], [-6.043, 10.392, 14.344], [1.944, 11.719, 15.316], [-1.062, 11.861, 14.077], [-4.004, 12.576, 15.272], [-6.957, 13.281, 14.31], [-10.122, 13.426, 15.096], [0.551, 14.401, 14.994], [-2.212, 14.891, 14.229], [-5.161, 15.478, 15.291], [-8.15, 15.888, 14.623], [-3.26, 17.762, 15.016], [-6.426, 18.17, 14.19], [0.627, 7.847, 17.811], [2.462, 10.206, 17.766], [-0.531, 10.826, 17.717], [-3.455, 11.15, 17.797], [4.312, 12.566, 17.124], [1.338, 13.14, 17.832], [-1.606, 13.559, 16.994], [-4.531, 13.989, 17.857], [-7.463, 14.488, 17.303], [-2.29, 8.336, 17.571], [0.219, 15.915, 17.743], [-2.675, 16.33, 17.665], [-5.665, 16.916, 17.821], [-6.402, 11.65, 17.086], [-3.751, 19.193, 17.815], [-1.003, 7.27, 20.404], [0.842, 9.621, 20.404], [-2.11, 10.091, 20.404], [-5.062, 10.561, 20.404], [2.688, 11.972, 20.404], [-0.265, 12.442, 20.404], [-3.217, 12.912, 20.404], [-6.17, 13.382, 20.404], [-9.122, 13.852, 20.404], [1.581, 14.792, 20.404], [-1.372, 15.262, 20.404], [-4.324, 15.732, 20.404], [-7.277, 16.203, 20.404], [-2.479, 18.083, 20.404], [-5.432, 18.553, 20.404], [0.596, 7.897, 23.19], [2.442, 10.248, 23.19], [-0.511, 10.718, 23.19], [-3.463, 11.188, 23.19], [4.287, 12.598, 23.19], [1.335, 13.068, 23.19], [-1.618, 13.539, 23.19], [-4.57, 14.009, 23.19], [-7.523, 14.479, 23.19], [-2.356, 8.367, 23.19], [0.227, 15.889, 23.19], [-2.725, 16.359, 23.19], [-5.678, 16.83, 23.19], [-6.416, 11.658, 23.19], [-3.832, 19.18, 23.19]]}, "work_of_adhesion_is_capped": "The calculated work to part is larger than the metal's own work of cohesion, so the work of adhesion is the latter. The work to part is the interface's, and a margin of under about 0.1 J/m² doesn't settle which would break first.", "run_times": ["search of a film's placings with PET-MAD (132 atoms): 102 s on 16 vCPUs (AMD EPYC).", "r²SCAN+rVV10 relaxation of a slab, 5 runs (60 to 132 atoms): 71 to 859 s each on 16 vCPUs (AMD EPYC, Intel Xeon)."]}